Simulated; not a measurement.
{"formula": "RbTl2In3Cl6", "space_group": "C2/m", "property": "Bader charges", "method": {"name": "r²SCAN+rVV10, with Bader's analysis of the density", "program": "our DFT code", "known_error": "In our tests on over 100 crystals, our DFT code's and VASP's mean charges of an element differed by 0.01 e in the median, and by about 0.3 e at most, in perchlorates, where our DFT code's match a calculation with all the electrons."}, "notes": ["A Bader charge is not an oxidation state: in a salt it's usually smaller, and in an alloy it also counts how the atoms share the space.", "Our own script averages the atoms' charges, and gives any maximum of the density on a bond between two like atoms of a non-metal or metalloid to those atoms.", "The values leave out spin–orbit coupling.", "The remaining notes are on the crystal's structure and ground state.", "Without spin–orbit coupling, the gap in r²SCAN+rVV10 of a halide of Tl or Pb is typically about 10% too narrow.", "With spin–orbit coupling a gap in r²SCAN+rVV10 is usually too narrow, so it needn't be nearer the real one than the gap without."], "values": {"mean_charges_e": {"Rb": 0.85, "Tl": 0.72, "In": 0.78, "Cl": -0.77}, "mean_basin_volumes_Å3": {"Rb": 27.9, "Tl": 32.4, "In": 31.2, "Cl": 33.7}}, "structure": {"cell": {"a": 7.823, "b": 13.512, "c": 7.797, "beta": 109.44}, "sites": [["Rb", "2a", 0, 0, 0], ["Tl", "4g", 0, 0.3326, 0], ["In", "2d", 0, 0.5, 0.5], ["In", "4h", 0, 0.1658, 0.5], ["Cl", "4i", 0.2578, 0, 0.7542], ["Cl", "8j", 0.2448, 0.3313, 0.7433]], "relaxed_in": "r²SCAN+rVV10", "starting_structure": "a calculated one from the Alexandria database"}, "ground_state": {"method": "r²SCAN+rVV10", "program": "our DFT code", "energy_above_hull_meV_per_atom": 94, "magnetic_order": "none"}, "run_times": {"this_property": ["Our DFT code, r²SCAN+rVV10 single point with Bader charges (12 atoms, 5×5×5 k-mesh): 13 s on 16 vCPUs (Intel Xeon)."]}}